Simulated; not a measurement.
{"formula": "YSc2Ag3", "space_group": "P4/mmm", "property": "orbital make-up of the electronic states", "method": {"name": "r²SCAN, with Löwdin's projections of the states", "program": "our DFT code", "known_error": "In our tests on 61 crystals, our DFT code and VASP agreed within 0.05 eV on a centre and 1 point on a share nine times in ten, but another choice of orbitals often changes a share by 10 to 60% of itself, and typically moves a centre by 0.1 eV, or by 0.3 for an early metal's d and 0.7 for a metal's p."}, "notes": ["Our DFT code projects the states on free atoms' orbitals, made orthogonal by Löwdin's method, and our own script averages over energy, so counts and shares are approximate.", "A shell's centre is the mean energy of the middle 80% of its filled states, over all its element's atoms, and its marks are the means around their 10% and 90% points. Its count includes its share of the bonds, so a formally empty shell has one too.", "Energies are from the Fermi level, and states are counted down to −12 eV, or −17 for Y 4d and Sc 3d. A shell may have gaps between its marks, so its centre is a mean and needn't be a level. Weight in a distant band can pull a mark far out, and the centre too.", "Densities of states are of both spins, and are converged to about 5%, except beside narrow peaks and in dips. Those at the Fermi level are averaged over about 0.1 eV, so beside a steep edge they take in its tail.", "The rest of the states lies in shells that aren't named, such as most elements' outer s, or in no orbital, as between the atoms. Most metals' empty p shells aren't projected on, so their neighbours' counts and shares take in part of that weight.", "The d shells of Y and Sc are wide enough to take in part of the neighbours' states, so their weight in the filled states and at the Fermi level can be too high."], "values": {"filled_shells": {"Y 4d": {"electrons_per_atom": 2.2, "centre_eV": -1.92, "lower_mark_eV": -5.4, "upper_mark_eV": -0.3}, "Sc 3d": {"electrons_per_atom": 1.8, "centre_eV": -1.75, "lower_mark_eV": -5.4, "upper_mark_eV": -0.2}, "Ag 4d": {"electrons_per_atom": 9.7, "centre_eV": -5.33, "lower_mark_eV": -5.8, "upper_mark_eV": -4.7}}, "states_at_the_fermi_level_per_eV_per_atom": 0.67, "mean_states_per_eV_per_atom_in_ranges_from_the_fermi_level": {"−1.5 to 0 eV": 0.58, "−0.3 to 0 eV": 0.62, "0 to 0.3 eV": 0.78, "0 to 1.5 eV": 1.07}, "shares_at_the_fermi_level_percent": {"Sc 3d": 46, "Y 4d": 20, "Ag 4d": 5, "the rest": 30}, "states_at_the_fermi_level_per_eV_per_atom_of_its_element": {"Y 4d": 0.81, "Sc 3d": 0.91, "Ag 4d": 0.062}}, "structure": {"cell": {"a": 3.487, "c": 10.433}, "sites": [["Y", "1a", 0, 0, 0], ["Sc", "2g", 0, 0, 0.3399], ["Ag", "1d", 0.5, 0.5, 0.5], ["Ag", "2h", 0.5, 0.5, 0.188]], "relaxed_in": "r²SCAN", "starting_structure": "a calculated one from the Alexandria database"}, "ground_state": {"method": "r²SCAN", "program": "our DFT code", "energy_above_hull_meV_per_atom": 8, "magnetic_order": "none"}, "notes_on_the_results": {"notes": ["Within 1.5 eV of the Fermi level the density of states, per eV and atom and averaged over about 0.1 eV, is highest (2.00) at +0.55 eV. It stays above half of that from +0.33 to +0.72 eV. Within 1.5 eV of the Fermi level it is lowest (0.20) at +0.90 eV."]}, "run_times": {"this_property": ["Our DFT code, r²SCAN single point with density of states (6 atoms, 400 k-points, 2,527-point k-mesh for the density of states): 33 s on 4 vCPUs (AMD EPYC)."]}}